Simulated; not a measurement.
{"conductor": "ScAl (CsCl type)", "fault": "Al-rich antiphase boundary on (1 1 1), with the vector 1/2[1 -1 1]", "series": ["Planar faults in ScAl (CsCl type)", "The Al-rich antiphase boundary on (1 1 1), with the vector 1/2[1 -1 1], in CsCl type conductors"], "method_of_the_energies": "Plane-wave PAW DFT in our DFT code, at 0 K, without vibrations or spin–orbit coupling. The periodic cell has 38 atoms, and two faults about 19 Å apart, which an inversion makes alike. r²SCAN relaxed its atoms (to 0.015 eV/Å, on a coarser mesh, and without the program's test for saddles) and its third vector. The energies are single points on a mesh of 604 k-points in the whole zone, in 2 layers along the normal, with a Gaussian smearing of 0.15 eV extrapolated to none, and with the search for lower electronic states on. Those in PBEsol and RPBE are on r²SCAN's structures, scaled evenly to each method's own bulk volume. The plane waves fade out smoothly around 450 eV in r²SCAN, 450 eV in PBEsol and 450 eV in RPBE. The fault's energy is the excess over the perfect crystal, on the same k-points in the plane, so that much of their error cancels. This fault is off the crystal's composition, so its energy depends on the chemical potential of Al. It's given at that of elemental Al, the highest possible, at which the compound needn't be stable. It rises by 0.82 J/m² for each eV by which that potential is lower.", "method_of_the_resistance": "Landauer transmission at zero bias between two semi-infinite perfect crystals, from plane-wave PAW DFT in our DFT code, in r²SCAN, PBEsol and LAK (the meta-GGA of Lebeda, Aschebrock and Kümmel), all on one structure. The junction's potential comes from a slab of 50 atoms, with about 15 Å or more of each crystal, k-points that span 38 Å or more, a Gaussian smearing of 0.1 eV and no search for lower electronic states. The program then solved that slab again with Fermi–Dirac occupations at 300 K, on k-points that it chose for an error of 2% in the resistance (484 inequivalent ones in r²SCAN, where the table of runs counts the first run's). Each crystal's potential comes from a bulk run of its own. The plane waves fade out smoothly around 330 eV in r²SCAN, 300 eV in PBEsol and 570 eV in LAK. The conductance per area, G, is averaged over the electrons' energies at 300 K, with the atoms at rest, and is summed over 872 inequivalent k-points in r²SCAN, which the program refined. With G₁ and G₂ the perfect crystals' ballistic conductances, the specific resistance is 1/G − (1/G₁ + 1/G₂)/2, a formula that takes the arriving electrons' directions to be randomised. 1 fΩ m² is 10⁻¹⁵ Ω m². The junction is one fault of the periodic cell, cut midway to the next on each side, and not relaxed again.", "structure_found_by": "The crystal above a plane was moved by the vector, which has a part along the normal, so that atomic layers are missing or doubled there. The plane's place was chosen to leave it Al-rich. r²SCAN relaxed that from a shaken start, in its smallest repeat. So it's the sharp fault, with no search for a wider or rebuilt one.", "tests": "For four faults in Cu, Ru and NiAl, a cell about 1.5 times as long, on finer meshes, changed the energy by under 1% and the resistance by under 3%. On 15 ordered grain boundaries in 11 conductors, 25 Å of each crystal in the slab changed the resistance by at most 0.5%. As a second code, SIESTA with TBtrans repeated 21 of our smaller general boundaries and faults in PBEsol, on the same structures and by the same formula. Of those, 9 had guests, and all were drawn at random. Our DFT code's whole resistance differed from SIESTA's by a median 0.9%, and by at most 19%.", "lab_check": "We found no usable measurement of the resistance of a boundary or fault in such a compound. On elemental metals' clean boundaries this method missed its lab check, as in earlier studies, since real polycrystals resisted up to several times as much. These energies haven't been compared with measurements.", "geometry": {"r²SCAN_lattice_constants_A": [3.37, 3.37, 3.37], "further_slide_as_it_relaxed_A": 0.0, "Al_atoms_beyond_the_formula's_per_nm2": 5.1}, "energy_at_the_chemical_potential_of_elemental_Al_J_m2": {"r²SCAN": 0.473, "PBEsol": 0.464, "RPBE": 0.404}, "resistance": {"r²SCAN": {"specific_resistance_fOhm_m2": 4.66, "conductance_per_fOhm_m2": 0.1371, "perfect_crystal's_ballistic_conductance_per_fOhm_m2": 0.379, "percent_of_channels_reflected": 63.9, "program's_estimate_of_the_k_sum's_error_in_the_conductance_percent": 1.4}, "PBEsol": {"specific_resistance_fOhm_m2": 4.52, "conductance_per_fOhm_m2": 0.1396, "perfect_crystal's_ballistic_conductance_per_fOhm_m2": 0.379, "percent_of_channels_reflected": 63.1, "program's_estimate_of_the_k_sum's_error_in_the_conductance_percent": 1.4}, "LAK": {"specific_resistance_fOhm_m2": 5.08, "conductance_per_fOhm_m2": 0.1287, "perfect_crystal's_ballistic_conductance_per_fOhm_m2": 0.372, "percent_of_channels_reflected": 65.4, "program's_estimate_of_the_k_sum's_error_in_the_conductance_percent": 1.4}}, "its_range_across_methods_as_percent_of_their_mean": 11.8, "resistivity_that_one_such_fault_across_a_line_every_10_nm_would_add_uOhm_cm": {"r²SCAN": 46.6, "PBEsol": 45.2, "LAK": 50.8}, "copper_by_the_same_methods": {"of": "the mean of six asymmetric high-angle grain boundaries", "specific_resistance_fOhm_m2": {"r²SCAN": 0.185, "PBEsol": 0.184, "LAK": 0.19}, "this_one's_over_that": {"r²SCAN": 25, "PBEsol": 25, "LAK": 27}}, "the_fault": {"about": "In r²SCAN, against the perfect crystal with as many atoms, so that the excess volume and the changes in pairs include the change of composition. An atom is disturbed if its dozen or so nearest neighbours lie, as a root mean square, over 0.29 Å from their places on either side, where one of the wrong element counts as missing.", "repeat's_area_A2": 19.7, "excess_volume_A3_per_A2": 0.37, "disturbed_atoms_per_nm2": 30.5, "thickness_of_their_layer_A": 5.3, "change_in_pairs_within_3.14_A_per_nm2": {"Al–Al": 25.4, "Al–Sc": -40.7, "Sc–Sc": 5.1}, "shortest_distances_A": {"Al–Al": {"here": 2.79, "in_the_bulk": 3.37}, "Al–Sc": {"here": 2.89, "in_the_bulk": 2.92}, "Sc–Sc": {"here": 3.04, "in_the_bulk": 3.37}}, "roomiest_hole's_distance_to_its_atoms_A": {"here": 1.99, "in_the_bulk": 1.88}}, "structure": {"repeat_in_the_plane_A": [[4.7664, 0.0, 0.0], [2.3832, 4.1278, 0.0]], "lower_crystal": {"fills_the_heights_below_A": -0.486, "vectors_A": [[-2.3832, -4.1278, 0.0], [2.3832, -4.1278, 0.0], [0.0, -2.7519, 1.9459]], "atoms_A": [["Sc", 0.0, 0.0, 0.0], ["Al", 0.0, 0.0, -2.919]]}, "atoms_between_A": [["Sc", 0.0, 0.0, 0.0], ["Al", 4.766, 2.752, 0.961], ["Sc", 2.383, 1.377, 1.943], ["Al", 0.0, 0.001, 2.93], ["Sc", 4.766, 2.753, 3.85], ["Al", 2.383, 1.377, 4.896], ["Sc", 0.0, 0.002, 5.878], ["Al", 4.767, 2.754, 6.786], ["Sc", 2.383, 1.379, 7.908], ["Al", 0.001, 0.003, 9.2], ["Al", 4.767, 2.755, 9.654], ["Sc", 2.384, 1.379, 10.947], ["Al", 0.001, 0.004, 12.068], ["Sc", 4.767, 2.756, 12.977], ["Al", 2.384, 1.38, 13.958], ["Sc", 0.001, 0.004, 15.004], ["Al", 4.767, 2.756, 15.924], ["Sc", 2.384, 1.381, 16.911], ["Al", 0.001, 0.005, 17.893], ["Sc", 4.767, 2.758, 18.854]], "upper_crystal": {"fills_the_heights_above_A": 19.34, "vectors_A": [[-2.3832, -4.1278, 0.0], [2.3832, -4.1278, 0.0], [0.0, -2.7519, 1.9459]], "atoms_A": [["Sc", 4.767, 2.758, 18.854], ["Al", 4.767, 2.758, 15.935]]}}, "run_times": ["r²SCAN relaxation of the bulk, in our DFT code (2 atoms): 14 s on one H100.", "r²SCAN relaxation of the faulted cell, in our DFT code (38 atoms): 75 s on 16 vCPUs (Intel Xeon).", "r²SCAN single points of the grains' perfect crystals, in our DFT code, 2 runs (2 atoms): 16 to 71 s each on 16 vCPUs (AMD EPYC).", "r²SCAN single point of the bicrystal, in our DFT code (38 atoms): 441 s on 16 vCPUs (AMD EPYC).", "PBEsol relaxation of the bulk, in our DFT code, 2 runs (1 to 2 atoms): 5 to 8 s each on 16 vCPUs (AMD EPYC, AMD EPYC 9755).", "PBEsol single point of the bicrystal, in our DFT code (38 atoms): 1,075 s on 16 vCPUs (AMD EPYC 9755).", "PBEsol single points of the grains' perfect crystals, in our DFT code (2 atoms): 47 s on 16 vCPUs (AMD EPYC).", "RPBE relaxation of the bulk, in our DFT code, 2 runs (1 to 2 atoms): 6 s each on 16 vCPUs (AMD EPYC).", "RPBE single point of the bicrystal, in our DFT code (38 atoms): 265 s on 16 vCPUs (AMD EPYC).", "RPBE single points of the grains' perfect crystals, in our DFT code (2 atoms): 103 s on 16 vCPUs (AMD EPYC 9755).", "r²SCAN relaxation of the bulk, in our DFT code (1 atoms): 5 s on 16 vCPUs (AMD EPYC).", "r²SCAN single point of elemental Al, in our DFT code (1 atoms): 7 s on one H200.", "PBEsol single point of elemental Al, in our DFT code (1 atoms): 6 s on 16 vCPUs (AMD EPYC).", "RPBE single point of elemental Al, in our DFT code (1 atoms): 6 s on 16 vCPUs (AMD EPYC).", "r²SCAN transmission in our DFT code (50 atoms): 2,782 s on 32 vCPUs (Intel Xeon).", "PBEsol transmission in our DFT code (50 atoms): 1,169 s on 32 vCPUs (AMD EPYC 9755).", "LAK transmission in our DFT code (50 atoms): 9,283 s on 32 vCPUs (Intel Xeon)."]}